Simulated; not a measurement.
{"formula": "Ba2SrSb2", "space_group": "P2_1/c", "property": "electric field gradients and quadrupole couplings", "method": {"name": "r²SCAN+rVV10", "program": "dft", "known_error": "In our tests on 74 crystals, 83 quadrupole couplings of various elements lay typically 10% from the measured ones, and within 25% four times in five, though small ones can be far off."}, "notes": ["The gradients are for atoms at rest. Vzz is the tensor's principal value of largest size. A coupling is the size of eQVzz/h, for the isotope's tabulated quadrupole moment Q (Stone, IAEA, INDC(NDS)-0833, 2021). A site's number counts its element's sites in the structure's order.", "Spin–orbit coupling is left out, which can move the gradients at and beside Sb. In our tests it moved some heavy elements' by next to nothing, and Bi's in Bi₂Se₃ by over half.", "The remaining notes are on the crystal's structure and ground state.", "The gap in r²SCAN+rVV10 is typically 20 to 30% too narrow, by our tests."], "caution": "Some of these results are doubtful; see the notes after them.", "structure": {"cell": {"a": 11.081, "b": 8.969, "c": 8.807, "beta": 94.94}, "sites": [["Ba", "4e", 0.0759, 0.2302, 0.0233], ["Ba", "4e", 0.313, 0.6992, 0.976], ["Sr", "4e", 0.3785, 0.1093, 0.8341], ["Sb", "4e", 0.1241, 0.5616, 0.2409], ["Sb", "4e", 0.3712, 0.0634, 0.2027]], "relaxed_in": "r²SCAN+rVV10", "starting_structure": "a calculated one from the Alexandria database"}, "values": {"sites": {"Ba1": {"Vzz_1e21_V_per_m2": 7.55, "asymmetry": 0.5, "isotope": "137Ba", "quadrupole_coupling_size_MHz": 43.1, "highest_NQR_line_MHz": 22.4}, "Ba2": {"Vzz_1e21_V_per_m2": 7.69, "asymmetry": 0.93, "isotope": "137Ba", "quadrupole_coupling_size_MHz": 43.9, "highest_NQR_line_MHz": 24.9}, "Sr": {"Vzz_1e21_V_per_m2": 4.13, "asymmetry": 0.31, "isotope": "87Sr", "quadrupole_coupling_size_MHz": 30.5, "highest_NQR_line_MHz": 5.04}, "Sb1": {"Vzz_1e21_V_per_m2": -2.37, "asymmetry": 0.22, "Vzz_axis": "at 23° to its shortest bond (to Sr)", "isotope": "121Sb", "quadrupole_coupling_size_MHz": 31.1, "highest_NQR_line_MHz": 9.24}, "Sb2": {"Vzz_1e21_V_per_m2": 6.95, "asymmetry": 0.66, "Vzz_axis": "at 65° to its shortest bond (to Sr)", "isotope": "121Sb", "quadrupole_coupling_size_MHz": 91.3, "highest_NQR_line_MHz": 25.6}}}, "ground_state": {"method": "r²SCAN+rVV10", "program": "dft", "energy_above_hull_meV_per_atom": 50, "magnetic_order": "none"}, "notes_on_the_results": {"notes": ["By Löwdin's projections, Sb1's p orbital along the axis of Vzz holds 1.37 electrons, and the two across it 1.34 each on average; Sb2's p orbital along the axis of Vzz holds 1.33 electrons, and the two across it 1.36 each on average. These counts move charge from anions to cations, so they compare only between sites with like neighbours, and to about 0.03 electron. In our tests an imbalance of under 0.2 electron followed the gradient poorly.", "Where the asymmetry is near 1, Vzz's sign and axis say little."]}, "run_times": {"this_property": ["r²SCAN+rVV10 single point with electric field gradients (20 atoms, 54 k-points): 25 s on 16 vCPUs (AMD EPYC).", "r²SCAN+rVV10 single point (20 atoms, 54 k-points): 36 s on 16 vCPUs (AMD EPYC).", "Together these used 16 vCPU-minutes."]}}